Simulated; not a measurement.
{"formula": "CaPtAl", "space_group": "Pnma", "property": "vacancy", "of": {"defect": "Ca vacancy", "charge": 0}, "method": {"name": "r²SCAN supercell, relaxed in a fixed cell", "program": "dft", "known_error": "In 25 pure metals the vacancy's energy was 0.3 eV from the measured one on average and up to 1.1 eV off; no alloy or metallic compound was checked, and of magnetic compounds only two oxides, whose O vacancies were 0.3 and 0.9 eV too high."}, "notes": ["It is in a supercell of 48 atoms that repeats every 10.6 Å.", "In the compound the chemical potential of Ca is at most its element's, and wherever it is lower, the vacancy costs less by as much.", "The values leave out spin–orbit coupling."], "caution": "The crystal's structure or ground state is in some doubt; see the notes after the results.", "structure": {"cell": {"a": 7.142, "b": 4.278, "c": 7.814}, "sites": [["Ca", "4c", 0.0246, 0.25, 0.1754], ["Pt", "4c", 0.2866, 0.25, 0.8802], ["Al", "4c", 0.1409, 0.25, 0.5627]], "relaxed_in": "r²SCAN", "starting_structure": "a measured one from the Crystallography Open Database"}, "values": {"formation_energy_with_its_atom_put_in_its_element_eV": 2.65, "the_same_with_no_atom_moved_eV": 2.88, "element_as": "fcc Ca (space group Fm-3m)", "change_of_net_moment_muB": 0.0}, "ground_state": {"method": "r²SCAN", "program": "dft", "energy_above_hull_meV_per_atom": 0, "magnetic_order": "none"}, "notes_on_the_results": {"notes": ["Relaxing moves the nearest atoms: 5 Pt by 0.03 Å outwards on average; 6 Al by between 0.16 Å inwards and 0.03 Å outwards; 2 Ca by 0.18 Å inwards.", "A learned potential (PET-OMat) gave DFT its first guess, and found no other low minimum by pushing the atoms around this vacancy.", "The remaining notes are on the crystal's structure and ground state.", "Learned potentials relaxed some other structures of this formula and put them higher, and DFT didn't calculate them, so one may still be lower."]}, "run_times": {"this_property": ["The learned potential PET-OMat, relaxations of a supercell with a vacancy (47 atoms, 1 defect position): 20 s on 16 vCPUs (Intel Xeon).", "r²SCAN relaxation in a fixed cell, 2 runs (16 k-points, 4 steps): 25 s (47 atoms) and 28 s (48 atoms) on 16 vCPUs (AMD EPYC).", "r²SCAN single point, 5 runs: from 14 s (12 atoms, 768 k-points) to 2.3 min (47 atoms, 192 k-points) on 16 vCPUs (AMD EPYC), summing to 4.1 min.", "r²SCAN single point (12 atoms, 64 k-points): 14 s on 4 vCPUs (AMD EPYC).", "Together these used 86 vCPU-minutes.", "Its runs, timed or not, include those on the perfect crystal, but not any shared ones behind its element's energy."]}}